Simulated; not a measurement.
{"material": "amorphous Mg₀.₇In₀.₃O₁.₁₅ on Ge", "family": "amorphous insulators on silicon, germanium and other cubic channels", "design": {"channel": "Ge", "host": "Mg", "guest": "In", "share": 0.3, "nitrogen": 0}, "what": "one periodic stack of amorphous Mg₀.₇In₀.₃O₁.₁₅ and Ge(001), with two interfaces", "formula": "In22Mg51Ge88O100", "method": "A stack is periodic, with two abrupt interfaces on Ge(001), and has no native oxide, interlayer, hydrogen or fixed charge. The insulator has just enough extra anions to take the electrons of the faces' cut bonds. The insulator was melted and quenched between the faces by the learned potential PET-MAD, with every mass set to 25 u, under restraints that keep the channel whole, its back bonds free of anions, the anions apart and the film unpolarised. Then r²SCAN relaxed it for up to about eight steps at one k-point, with the channel's inner planes held, and lined up the two sides by the potentials at their atoms. The insulator's edges are medians over 6 cells of the glass alone, which PET-MAD quenched and r²SCAN relaxed. They are from PBE0 with 1/ε∞ of exact exchange, in one snapshot of PET-MAD's zero-point and 300 K vibrations. The channel's edges are HSE06's at r²SCAN's lattice, with the valence edge raised as spin–orbit coupling raises r²SCAN's. The code is our DFT code, but for the channel's lattice and spin–orbit shift and the glass's ε∞, which are VASP's.", "check_against_measurements": {"summary": "This method failed its check, against internal photoemission from one group on 12 channels and photoemission from seven groups on silicon. Between channels, a change in the insulator's conduction edge over the channel's valence edge was 0.68 eV off (root mean square), where 0.5 was allowed and predicting no change gives 0.70. A change of insulator was 0.69 eV off for electrons, against 0.64, and 0.87 for holes, against 0.92. Without silica, both were about twice as far off as predicting no change. Against internal photoemission, the conduction edges of insulators other than silica lay 0.5 eV too low on silicon, on average, and 0.5 eV too high on germanium. Barriers for holes were 0.7 eV too high on average, and Al₂O₃'s and HfO₂'s on silicon 0.9 to 2.3 eV too high. Nine of the alloy channels weren't compared, SiGe among them. The channel's gap, which the barrier for electrons subtracts, is unchecked, as are the density, the permittivity and the bonds.", "properties": {}}, "caveats": ["The potential feels no long-range field, and it sets where the ions near the interface end up, and so the interface's dipole. Melting eight pairs again in r²SCAN moved their mean barriers by up to 0.7 eV, and the standard errors leave that out.", "A stack has a gap if r²SCAN gives it over 0.3 eV at its one k-point. The others are averaged in, and the mean is unsound if they are the majority.", "By our own rule, a cell is partly crystallised if its cations' strongest Bragg peak is over half a perfect crystal's. Glassy ones have 0.15 to 0.4 of it, and some lie between.", "The hybrid's gaps of these glasses can miss those of real films by about 2 eV either way. Silica's is 9.9 eV against a measured 8.9 (Afanas'ev and Stesmans, 2000)."], "this_stack": {"electron_barrier_ev": 0.615, "hole_barrier_ev": 2.813, "r2scan_gap_at_one_k_point_ev": 0.707}, "mean_of_all_stacks": {"electron_barrier_ev": 0.277, "hole_barrier_ev": 3.152, "percent_with_a_gap": 80.0}, "partly_crystallised": false, "strongest_bragg_peak_of_the_cations": 0.237, "mean_atom_of_the_channel_faces": {"bonds_to_insulator_anions": 2.062, "bonds_to_insulator_cations": 0.25, "bonds_along_the_face": 0.0, "share_with_under_four_bonds": 0.0}, "largest_force_left_ev_angstrom": 0.105, "quench_ps": 13.8, "structure_from_learned_potential": {"lattice_angstrom": [[11.361, 0.0, 0.0], [0.0, 11.361, 0.0], [0.0, 0.0, 33.841]], "sites_fractional": [["Ge", 0.9894, 0.9501, 0.4243], ["Ge", 0.2689, 0.2823, 0.4233], ["Ge", 0.0038, 0.485, 0.4423], ["Ge", 0.2542, 0.7602, 0.4187], ["Ge", 0.4702, 0.9799, 0.4223], ["Ge", 0.7771, 0.2626, 0.4235], ["Ge", 0.5018, 0.4773, 0.4148], ["Ge", 0.7704, 0.7538, 0.4127], ["Ge", 0.1176, 0.389, 0.3835], ["Ge", 0.369, 0.1293, 0.3802], ["Ge", 0.1253, 0.8702, 0.3747], ["Ge", 0.3797, 0.6258, 0.3794], ["Ge", 0.6387, 0.3633, 0.3754], ["Ge", 0.887, 0.1152, 0.3846], ["Ge", 0.6256, 0.8802, 0.3794], ["Ge", 0.8929, 0.6068, 0.3789], ["Ge", 0.0033, 0.2494, 0.3398], ["Ge", 0.2493, 0.0033, 0.3363], ["Ge", 0.9976, 0.7441, 0.3351], ["Ge", 0.2491, 0.5022, 0.338], ["Ge", 0.5004, 0.2449, 0.3364], ["Ge", 0.7525, 0.0058, 0.3381], ["Ge", 0.5027, 0.7521, 0.337], ["Ge", 0.7542, 0.5018, 0.3356], ["Ge", 0.125, 0.125, 0.2937], ["Ge", 0.375, 0.375, 0.2937], ["Ge", 0.125, 0.625, 0.2937], ["Ge", 0.375, 0.875, 0.2937], ["Ge", 0.625, 0.125, 0.2937], ["Ge", 0.875, 0.375, 0.2937], ["Ge", 0.625, 0.625, 0.2937], ["Ge", 0.875, 0.875, 0.2937], ["Ge", 0.0, 0.0, 0.2518], ["Ge", 0.25, 0.25, 0.2518], ["Ge", 0.0, 0.5, 0.2518], ["Ge", 0.25, 0.75, 0.2518], ["Ge", 0.5, 0.0, 0.2518], ["Ge", 0.75, 0.25, 0.2518], ["Ge", 0.5, 0.5, 0.2518], ["Ge", 0.75, 0.75, 0.2518], ["Ge", 0.125, 0.375, 0.2098], ["Ge", 0.375, 0.125, 0.2098], ["Ge", 0.125, 0.875, 0.2098], ["Ge", 0.375, 0.625, 0.2098], ["Ge", 0.625, 0.375, 0.2098], ["Ge", 0.875, 0.125, 0.2098], ["Ge", 0.625, 0.875, 0.2098], ["Ge", 0.875, 0.625, 0.2098], ["Ge", 0.0, 0.25, 0.1679], ["Ge", 0.25, 0.0, 0.1679], ["Ge", 0.0, 0.75, 0.1679], ["Ge", 0.25, 0.5, 0.1679], ["Ge", 0.5, 0.25, 0.1679], ["Ge", 0.75, 0.0, 0.1679], ["Ge", 0.5, 0.75, 0.1679], ["Ge", 0.75, 0.5, 0.1679], ["Ge", 0.125, 0.125, 0.1259], ["Ge", 0.375, 0.375, 0.1259], ["Ge", 0.125, 0.625, 0.1259], ["Ge", 0.375, 0.875, 0.1259], ["Ge", 0.625, 0.125, 0.1259], ["Ge", 0.875, 0.375, 0.1259], ["Ge", 0.625, 0.625, 0.1259], ["Ge", 0.875, 0.875, 0.1259], ["Ge", 0.994, 0.004, 0.0852], ["Ge", 0.2548, 0.2531, 0.0834], ["Ge", 0.9991, 0.5009, 0.0836], ["Ge", 0.2564, 0.7478, 0.0818], ["Ge", 0.4953, 0.0034, 0.0823], ["Ge", 0.7461, 0.2566, 0.0834], ["Ge", 0.4972, 0.5008, 0.0804], ["Ge", 0.7532, 0.7475, 0.0828], ["Ge", 0.1369, 0.3877, 0.0436], ["Ge", 0.3774, 0.1369, 0.0379], ["Ge", 0.1236, 0.8816, 0.0464], ["Ge", 0.3788, 0.6252, 0.0337], ["Ge", 0.6244, 0.3765, 0.0379], ["Ge", 0.8789, 0.139, 0.0432], ["Ge", 0.6249, 0.8749, 0.0435], ["Ge", 0.8756, 0.6191, 0.0392], ["Ge", 0.0163, 0.261, 0.0042], ["Ge", 0.2117, 0.0359, 0.0051], ["Ge", 0.0258, 0.7365, 0.0044], ["Ge", 0.2322, 0.5142, 0.9915], ["Ge", 0.5275, 0.2346, 0.9917], ["Ge", 0.7406, 0.0186, 0.0057], ["Ge", 0.5255, 0.7438, 0.9944], ["Ge", 0.7289, 0.5203, 0.9948], ["O", 0.8283, 0.344, 0.6247], ["Mg", 0.9381, 0.1788, 0.5591], ["O", 0.7672, 0.2236, 0.5488], ["O", 0.1117, 0.3776, 0.7477], ["In", 0.551, 0.1988, 0.8858], ["O", 0.0384, 0.8754, 0.5694], ["O", 0.2433, 0.0658, 0.8851], ["Mg", 0.1333, 0.0793, 0.4898], ["Mg", 0.5278, 0.9563, 0.7058], ["Mg", 0.8543, 0.903, 0.5587], ["O", 0.885, 0.0403, 0.5943], ["Mg", 0.1053, 0.3224, 0.5118], ["O", 0.2914, 0.9408, 0.815], ["O", 0.4996, 0.1575, 0.826], ["O", 0.1667, 0.6974, 0.4552], ["In", 0.5239, 0.4567, 0.6614], ["In", 0.813, 0.3649, 0.837], ["In", 0.6089, 0.4586, 0.9044], ["Mg", 0.4636, 0.4175, 0.4932], ["O", 0.0595, 0.9382, 0.4707], ["Mg", 0.4366, 0.1937, 0.7288], ["In", 0.5193, 0.3452, 0.8038], ["In", 0.9121, 0.0507, 0.8493], ["O", 0.763, 0.4697, 0.5245], ["O", 0.5517, 0.5287, 0.7891], ["In", 0.7961, 0.6921, 0.6974], ["Mg", 0.9771, 0.7934, 0.7886], ["Mg", 0.336, 0.081, 0.574], ["In", 0.8756, 0.6211, 0.8856], ["O", 0.5165, 0.2904, 0.9439], ["O", 0.173, 0.4161, 0.8648], ["O", 0.7354, 0.0109, 0.8447], ["O", 0.0103, 0.18, 0.5077], ["O", 0.1061, 0.1433, 0.9834], ["O", 0.3994, 0.3316, 0.759], ["O", 0.6951, 0.2869, 0.7898], ["O", 0.8016, 0.7755, 0.8077], ["O", 0.0519, 0.6791, 0.8804], ["O", 0.1933, 0.1818, 0.8126], ["In", 0.0658, 0.7776, 0.6884], ["O", 0.7868, 0.7753, 0.896], ["Mg", 0.649, 0.0921, 0.7984], ["Mg", 0.348, 0.9714, 0.9185], ["O", 0.6613, 0.8494, 0.684], ["O", 0.3639, 0.8657, 0.4402], ["O", 0.8686, 0.2746, 0.718], ["Mg", 0.5056, 0.6265, 0.7392], ["O", 0.48, 0.3711, 0.8659], ["In", 0.2283, 0.5407, 0.6645], ["O", 0.3197, 0.6069, 0.8552], ["O", 0.9273, 0.445, 0.8854], ["O", 0.5394, 0.7875, 0.5222], ["Mg", 0.0203, 0.5264, 0.7506], ["O", 0.2381, 0.2162, 0.4705], ["In", 0.58, 0.8941, 0.5715], ["O", 0.0998, 0.4122, 0.6487], ["O", 0.7707, 0.9578, 0.9589], ["O", 0.5663, 0.1217, 0.7053], ["O", 0.729, 0.8369, 0.6001], ["Mg", 0.7034, 0.807, 0.5014], ["In", 0.4261, 0.7189, 0.8946], ["Mg", 0.9237, 0.5526, 0.5342], ["O", 0.5647, 0.9437, 0.7685], ["O", 0.5761, 0.4971, 0.4601], ["O", 0.7189, 0.5376, 0.8581], ["O", 0.6157, 0.101, 0.9846], ["Mg", 0.1471, 0.5804, 0.8431], ["O", 0.527, 0.7723, 0.8438], ["O", 0.4972, 0.8226, 0.9493], ["O", 0.6533, 0.3954, 0.6981], ["O", 0.6991, 0.6041, 0.6479], ["O", 0.2359, 0.9747, 0.9599], ["O", 0.0441, 0.1113, 0.7409], ["O", 0.3903, 0.3786, 0.4392], ["O", 0.279, 0.2441, 0.5767], ["Mg", 0.8693, 0.1733, 0.6333], ["Mg", 0.9837, 0.4048, 0.6046], ["O", 0.7508, 0.4632, 0.947], ["O", 0.9181, 0.5854, 0.4713], ["In", 0.2341, 0.0124, 0.6984], ["O", 0.8547, 0.481, 0.7886], ["O", 0.4568, 0.6141, 0.6833], ["O", 0.7152, 0.9649, 0.5264], ["O", 0.1231, 0.4548, 0.4759], ["Mg", 0.8594, 0.3269, 0.9225], ["Mg", 0.7356, 0.5531, 0.4751], ["O", 0.2451, 0.9608, 0.6003], ["Mg", 0.1958, 0.2782, 0.6268], ["O", 0.4675, 0.7674, 0.6044], ["O", 0.491, 0.0335, 0.4719], ["Mg", 0.8016, 0.6836, 0.6087], ["In", 0.4044, 0.3726, 0.5747], ["O", 0.2693, 0.8167, 0.902], ["Mg", 0.2383, 0.2747, 0.7678], ["O", 0.4859, 0.2695, 0.5208], ["Mg", 0.8487, 0.3117, 0.5035], ["O", 0.1962, 0.181, 0.6731], ["Mg", 0.7706, 0.3991, 0.7438], ["O", 0.2757, 0.021, 0.5196], ["O", 0.3789, 0.515, 0.5337], ["In", 0.7222, 0.3812, 0.5754], ["Mg", 0.1633, 0.0294, 0.7788], ["Mg", 0.5646, 0.7263, 0.6524], ["O", 0.9946, 0.7946, 0.9582], ["O", 0.0231, 0.2296, 0.9011], ["O", 0.3881, 0.7148, 0.7705], ["Mg", 0.3244, 0.8339, 0.6312], ["O", 0.8781, 0.532, 0.7103], ["O", 0.0325, 0.9428, 0.8146], ["Mg", 0.9444, 0.9979, 0.7135], ["Mg", 0.1332, 0.7342, 0.9273], ["Mg", 0.7887, 0.9189, 0.6466], ["O", 0.5014, 0.0367, 0.9059], ["O", 0.9676, 0.3539, 0.967], ["O", 0.5634, 0.4119, 0.6015], ["Mg", 0.1107, 0.096, 0.9226], ["Mg", 0.2166, 0.6142, 0.5044], ["O", 0.1873, 0.7096, 0.635], ["O", 0.8301, 0.0627, 0.6742], ["O", 0.8482, 0.7491, 0.5281], ["Mg", 0.2203, 0.719, 0.7578], ["O", 0.3792, 0.9142, 0.6785], ["In", 0.6327, 0.1279, 0.5189], ["Mg", 0.9865, 0.7493, 0.4884], ["In", 0.7213, 0.6074, 0.7991], ["O", 0.9087, 0.7683, 0.6504], ["Mg", 0.4007, 0.8795, 0.499], ["O", 0.0047, 0.9723, 0.8967], ["Mg", 0.9093, 0.1828, 0.7677], ["O", 0.0744, 0.6477, 0.5331], ["O", 0.8821, 0.8403, 0.4388], ["O", 0.0858, 0.6523, 0.7907], ["O", 0.5006, 0.0536, 0.5609], ["O", 0.6424, 0.646, 0.9826], ["O", 0.7894, 0.0551, 0.7578], ["O", 0.157, 0.8698, 0.7373], ["Mg", 0.79, 0.453, 0.6673], ["Mg", 0.1995, 0.8852, 0.5473], ["Mg", 0.6978, 0.8397, 0.8515], ["O", 0.0699, 0.9554, 0.67], ["Mg", 0.8866, 0.8789, 0.9262], ["O", 0.976, 0.3778, 0.5464], ["Mg", 0.3299, 0.104, 0.835], ["O", 0.2306, 0.4537, 0.9441], ["Mg", 0.4368, 0.8651, 0.7977], ["In", 0.0665, 0.0151, 0.6126], ["O", 0.9245, 0.5721, 0.5952], ["Mg", 0.3324, 0.4607, 0.8898], ["In", 0.1622, 0.9112, 0.8593], ["O", 0.8808, 0.3703, 0.447], ["Mg", 0.4311, 0.6812, 0.5519], ["O", 0.7219, 0.2204, 0.4698], ["Mg", 0.4404, 0.6293, 0.8171], ["Mg", 0.6056, 0.9611, 0.9405], ["O", 0.671, 0.6892, 0.7443], ["Mg", 0.7301, 0.1553, 0.71], ["O", 0.9308, 0.2205, 0.8236], ["O", 0.2989, 0.7618, 0.5276], ["Mg", 0.3795, 0.1477, 0.4976], ["O", 0.1463, 0.6238, 0.712], ["O", 0.7163, 0.2923, 0.8878], ["O", 0.1423, 0.6451, 0.9813], ["O", 0.3003, 0.1064, 0.7457], ["In", 0.0554, 0.702, 0.591], ["Mg", 0.0824, 0.3935, 0.9149], ["O", 0.3474, 0.4207, 0.638], ["In", 0.7301, 0.8734, 0.7568], ["O", 0.9052, 0.8258, 0.7319], ["Mg", 0.0934, 0.268, 0.8478], ["In", 0.0578, 0.27, 0.7026], ["O", 0.6927, 0.7081, 0.4545], ["O", 0.0345, 0.2053, 0.6092], ["O", 0.4659, 0.5599, 0.9199]]}, "structure_after_r2scan": {"lattice_angstrom": [[11.361, 0.0, 0.0], [0.0, 11.361, 0.0], [0.0, 0.0, 33.841]], "sites_fractional": [["Ge", 0.9895, 0.9488, 0.4225], ["Ge", 0.2716, 0.279, 0.4221], ["Ge", 0.0035, 0.4821, 0.4406], ["Ge", 0.2542, 0.7583, 0.4177], ["Ge", 0.4704, 0.9773, 0.4215], ["Ge", 0.7755, 0.2609, 0.4229], ["Ge", 0.5017, 0.4751, 0.4139], ["Ge", 0.769, 0.7541, 0.4113], ["Ge", 0.1202, 0.3853, 0.384], ["Ge", 0.3702, 0.1264, 0.3798], ["Ge", 0.1254, 0.8677, 0.3738], ["Ge", 0.38, 0.6239, 0.3794], ["Ge", 0.6391, 0.3634, 0.3748], ["Ge", 0.8859, 0.1152, 0.3841], ["Ge", 0.6251, 0.8798, 0.3789], ["Ge", 0.8913, 0.6064, 0.3789], ["Ge", 0.0033, 0.2495, 0.3392], ["Ge", 0.2486, 0.0021, 0.3355], ["Ge", 0.9955, 0.7428, 0.3344], ["Ge", 0.2488, 0.5009, 0.3376], ["Ge", 0.5005, 0.2444, 0.3358], ["Ge", 0.7519, 0.0053, 0.3374], ["Ge", 0.5018, 0.7513, 0.3365], ["Ge", 0.7544, 0.5026, 0.3348], ["Ge", 0.125, 0.125, 0.2937], ["Ge", 0.375, 0.375, 0.2937], ["Ge", 0.125, 0.625, 0.2937], ["Ge", 0.375, 0.875, 0.2937], ["Ge", 0.625, 0.125, 0.2937], ["Ge", 0.875, 0.375, 0.2937], ["Ge", 0.625, 0.625, 0.2937], ["Ge", 0.875, 0.875, 0.2937], ["Ge", 0.0, 0.0, 0.2518], ["Ge", 0.25, 0.25, 0.2518], ["Ge", 0.0, 0.5, 0.2518], ["Ge", 0.25, 0.75, 0.2518], ["Ge", 0.5, 0.0, 0.2518], ["Ge", 0.75, 0.25, 0.2518], ["Ge", 0.5, 0.5, 0.2518], ["Ge", 0.75, 0.75, 0.2518], ["Ge", 0.125, 0.375, 0.2098], ["Ge", 0.375, 0.125, 0.2098], ["Ge", 0.125, 0.875, 0.2098], ["Ge", 0.375, 0.625, 0.2098], ["Ge", 0.625, 0.375, 0.2098], ["Ge", 0.875, 0.125, 0.2098], ["Ge", 0.625, 0.875, 0.2098], ["Ge", 0.875, 0.625, 0.2098], ["Ge", 0.0, 0.25, 0.1679], ["Ge", 0.25, 0.0, 0.1679], ["Ge", 0.0, 0.75, 0.1679], ["Ge", 0.25, 0.5, 0.1679], ["Ge", 0.5, 0.25, 0.1679], ["Ge", 0.75, 0.0, 0.1679], ["Ge", 0.5, 0.75, 0.1679], ["Ge", 0.75, 0.5, 0.1679], ["Ge", 0.125, 0.125, 0.1259], ["Ge", 0.375, 0.375, 0.1259], ["Ge", 0.125, 0.625, 0.1259], ["Ge", 0.375, 0.875, 0.1259], ["Ge", 0.625, 0.125, 0.1259], ["Ge", 0.875, 0.375, 0.1259], ["Ge", 0.625, 0.625, 0.1259], ["Ge", 0.875, 0.875, 0.1259], ["Ge", 0.9941, 0.0035, 0.0854], ["Ge", 0.2549, 0.253, 0.0837], ["Ge", 0.9985, 0.5012, 0.084], ["Ge", 0.2552, 0.7483, 0.0823], ["Ge", 0.4951, 0.0034, 0.0825], ["Ge", 0.7466, 0.2552, 0.0838], ["Ge", 0.4969, 0.5006, 0.081], ["Ge", 0.7527, 0.747, 0.0831], ["Ge", 0.1348, 0.3861, 0.0441], ["Ge", 0.3759, 0.1357, 0.0376], ["Ge", 0.123, 0.8812, 0.0463], ["Ge", 0.3773, 0.625, 0.0341], ["Ge", 0.6242, 0.3756, 0.0387], ["Ge", 0.8783, 0.1375, 0.0428], ["Ge", 0.6245, 0.8746, 0.0435], ["Ge", 0.8752, 0.6189, 0.039], ["Ge", 0.016, 0.2595, 0.0046], ["Ge", 0.2109, 0.0339, 0.0051], ["Ge", 0.0249, 0.7368, 0.0049], ["Ge", 0.2289, 0.5135, 0.9925], ["Ge", 0.5277, 0.2335, 0.9925], ["Ge", 0.7396, 0.0174, 0.0059], ["Ge", 0.5256, 0.7416, 0.9953], ["Ge", 0.7276, 0.5188, 0.9956], ["O", 0.8258, 0.3418, 0.6243], ["Mg", 0.9365, 0.1758, 0.5581], ["O", 0.7666, 0.223, 0.5482], ["O", 0.1098, 0.3745, 0.7468], ["In", 0.5488, 0.1958, 0.8862], ["O", 0.0371, 0.873, 0.5687], ["O", 0.241, 0.0636, 0.8849], ["Mg", 0.1339, 0.0782, 0.4888], ["Mg", 0.5252, 0.9534, 0.7064], ["Mg", 0.8529, 0.8999, 0.5576], ["O", 0.8824, 0.0369, 0.5935], ["Mg", 0.1029, 0.3218, 0.5108], ["O", 0.2884, 0.9373, 0.8147], ["O", 0.4973, 0.1541, 0.8263], ["O", 0.1675, 0.6978, 0.4549], ["In", 0.5239, 0.4591, 0.6603], ["In", 0.8107, 0.3616, 0.8375], ["In", 0.6063, 0.455, 0.9054], ["Mg", 0.4643, 0.415, 0.4926], ["O", 0.06, 0.9388, 0.4688], ["Mg", 0.4345, 0.1916, 0.7292], ["In", 0.5164, 0.3421, 0.8045], ["In", 0.9094, 0.0464, 0.8493], ["O", 0.7609, 0.4697, 0.5235], ["O", 0.5487, 0.5251, 0.7896], ["In", 0.7918, 0.6893, 0.6978], ["Mg", 0.9736, 0.7894, 0.7892], ["Mg", 0.336, 0.0794, 0.5737], ["In", 0.8725, 0.617, 0.8862], ["O", 0.5155, 0.288, 0.9445], ["O", 0.1714, 0.412, 0.8655], ["O", 0.7324, 0.0069, 0.845], ["O", 0.0105, 0.1779, 0.5071], ["O", 0.1065, 0.1424, 0.9838], ["O", 0.3961, 0.3285, 0.7599], ["O", 0.6919, 0.2836, 0.7904], ["O", 0.7985, 0.7721, 0.8084], ["O", 0.0492, 0.6748, 0.8811], ["O", 0.1899, 0.1778, 0.8124], ["In", 0.0631, 0.7745, 0.6882], ["O", 0.7852, 0.7717, 0.8964], ["Mg", 0.6464, 0.089, 0.799], ["Mg", 0.3449, 0.9692, 0.9186], ["O", 0.6596, 0.847, 0.684], ["O", 0.3643, 0.8637, 0.4391], ["O", 0.8651, 0.272, 0.7183], ["Mg", 0.5024, 0.6232, 0.7395], ["O", 0.4774, 0.3676, 0.8666], ["In", 0.2248, 0.5382, 0.664], ["O", 0.3173, 0.604, 0.8559], ["O", 0.9248, 0.4417, 0.8858], ["O", 0.5384, 0.7851, 0.5215], ["Mg", 0.0179, 0.5234, 0.7502], ["O", 0.2389, 0.2137, 0.4693], ["In", 0.5797, 0.8911, 0.5708], ["O", 0.0978, 0.4106, 0.6474], ["O", 0.7689, 0.9581, 0.9586], ["O", 0.564, 0.1189, 0.7056], ["O", 0.7288, 0.833, 0.5993], ["Mg", 0.7022, 0.8054, 0.5004], ["In", 0.4239, 0.7157, 0.8953], ["Mg", 0.9217, 0.5525, 0.5331], ["O", 0.5618, 0.9402, 0.7688], ["O", 0.5757, 0.4959, 0.4592], ["O", 0.7158, 0.5345, 0.8587], ["O", 0.6147, 0.0999, 0.985], ["Mg", 0.1449, 0.5775, 0.8437], ["O", 0.5243, 0.7687, 0.8441], ["O", 0.4955, 0.8193, 0.95], ["O", 0.6494, 0.3937, 0.6981], ["O", 0.6948, 0.6009, 0.6483], ["O", 0.231, 0.9728, 0.9595], ["O", 0.0409, 0.1079, 0.7406], ["O", 0.3909, 0.3768, 0.4383], ["O", 0.2779, 0.2424, 0.5766], ["Mg", 0.8656, 0.1705, 0.6323], ["Mg", 0.981, 0.4039, 0.6037], ["O", 0.7488, 0.4607, 0.9477], ["O", 0.9192, 0.5828, 0.4701], ["In", 0.2317, 0.0096, 0.6978], ["O", 0.8507, 0.4779, 0.7891], ["O", 0.455, 0.614, 0.6836], ["O", 0.7143, 0.9628, 0.5255], ["O", 0.1225, 0.4525, 0.4744], ["Mg", 0.8571, 0.3235, 0.9229], ["Mg", 0.7362, 0.5516, 0.4736], ["O", 0.2434, 0.9592, 0.5998], ["Mg", 0.1918, 0.275, 0.6263], ["O", 0.4661, 0.7653, 0.6041], ["O", 0.491, 0.0302, 0.4712], ["Mg", 0.7987, 0.6797, 0.6098], ["In", 0.4021, 0.3717, 0.5743], ["O", 0.2672, 0.814, 0.902], ["Mg", 0.2348, 0.2708, 0.7676], ["O", 0.4847, 0.2664, 0.5202], ["Mg", 0.8461, 0.3109, 0.5027], ["O", 0.1923, 0.1784, 0.6726], ["Mg", 0.7661, 0.396, 0.7443], ["O", 0.2758, 0.0189, 0.519], ["O", 0.3771, 0.5128, 0.5328], ["In", 0.7209, 0.3807, 0.5747], ["Mg", 0.1605, 0.0251, 0.7783], ["Mg", 0.5606, 0.7263, 0.6528], ["O", 0.9931, 0.7934, 0.9585], ["O", 0.0215, 0.2262, 0.9016], ["O", 0.3851, 0.7111, 0.7709], ["Mg", 0.3223, 0.8314, 0.6307], ["O", 0.8745, 0.5297, 0.7106], ["O", 0.0294, 0.9394, 0.8144], ["Mg", 0.9416, 0.9942, 0.7135], ["Mg", 0.1308, 0.7326, 0.9277], ["Mg", 0.7869, 0.9152, 0.6462], ["O", 0.499, 0.0342, 0.9066], ["O", 0.9669, 0.351, 0.967], ["O", 0.5621, 0.413, 0.6003], ["Mg", 0.1087, 0.0922, 0.9231], ["Mg", 0.2163, 0.6118, 0.5038], ["O", 0.1846, 0.7064, 0.6342], ["O", 0.8283, 0.0599, 0.6737], ["O", 0.8489, 0.7481, 0.5262], ["Mg", 0.2174, 0.7163, 0.7576], ["O", 0.3777, 0.9114, 0.6781], ["In", 0.632, 0.1262, 0.5186], ["Mg", 0.9864, 0.7467, 0.4868], ["In", 0.7177, 0.6043, 0.7998], ["O", 0.9054, 0.7646, 0.6508], ["Mg", 0.3998, 0.8774, 0.4983], ["O", 0.0026, 0.969, 0.8966], ["Mg", 0.9071, 0.1792, 0.768], ["O", 0.0742, 0.6443, 0.5325], ["O", 0.8826, 0.8395, 0.437], ["O", 0.0834, 0.6493, 0.7909], ["O", 0.5009, 0.0513, 0.5609], ["O", 0.6412, 0.6439, 0.9829], ["O", 0.787, 0.0516, 0.758], ["O", 0.1553, 0.8674, 0.7368], ["Mg", 0.788, 0.4483, 0.6678], ["Mg", 0.1987, 0.8835, 0.5468], ["Mg", 0.6947, 0.8359, 0.8523], ["O", 0.067, 0.952, 0.6695], ["Mg", 0.8844, 0.8764, 0.9264], ["O", 0.9741, 0.3769, 0.5455], ["Mg", 0.3275, 0.1006, 0.8346], ["O", 0.2274, 0.4536, 0.945], ["Mg", 0.4341, 0.861, 0.7979], ["In", 0.0641, 0.0121, 0.6122], ["O", 0.9208, 0.5708, 0.5941], ["Mg", 0.3302, 0.4582, 0.8905], ["In", 0.16, 0.9087, 0.8593], ["O", 0.8792, 0.3679, 0.4461], ["Mg", 0.4299, 0.6792, 0.5512], ["O", 0.7199, 0.2184, 0.4692], ["Mg", 0.4372, 0.6256, 0.8176], ["Mg", 0.6022, 0.9597, 0.942], ["O", 0.6677, 0.687, 0.745], ["Mg", 0.728, 0.1505, 0.7101], ["O", 0.9282, 0.2166, 0.8239], ["O", 0.2979, 0.7601, 0.5271], ["Mg", 0.3798, 0.1453, 0.4963], ["O", 0.1437, 0.621, 0.7117], ["O", 0.7139, 0.2887, 0.8882], ["O", 0.1406, 0.6446, 0.982], ["O", 0.2976, 0.1035, 0.7452], ["In", 0.0528, 0.6997, 0.5901], ["Mg", 0.0802, 0.3907, 0.9156], ["O", 0.3472, 0.4223, 0.6372], ["In", 0.7276, 0.8702, 0.7577], ["O", 0.9021, 0.8223, 0.7322], ["Mg", 0.0916, 0.2633, 0.8485], ["In", 0.0541, 0.266, 0.7024], ["O", 0.6935, 0.7072, 0.4536], ["O", 0.0316, 0.2025, 0.6085], ["O", 0.4633, 0.5567, 0.9206]]}, "definitions": "The barrier for holes is the channel's valence edge less the insulator's, and that for electrons is the insulator's conduction edge less the channel's. By our own rule, the glass's valence edge passes over one filled level for every 20 anions, which in oxides usually puts it 0.2 to 0.7 eV under the highest, and with nitrogen can put it further. Its conduction edge passes over up to as many empty levels that are spread over fewer than ten atoms.", "run_times": ["r²SCAN and HSE06 on the channel's crystal in our DFT code (8 atoms): 44 s on 16 vCPUs (Intel Xeon).", "melt, quench and vibrations of the glass with PET-MAD, 6 runs (129 atoms): 2,327 to 3,607 s each on 4 vCPUs (AMD EPYC).", "r²SCAN relaxation of the glass in our DFT code, 6 runs (129 atoms): 152 to 751 s each on 16 vCPUs (Intel Xeon).", "levels of the glass in our DFT code, once with HSE06 and twice with dielectric-dependent PBE0, 6 runs (129 atoms): 602 to 876 s each on 16 vCPUs (Intel Xeon).", "melt and quench of the insulator on the channel with PET-MAD, 10 runs (261 atoms): 727 to 1,383 s each on 16 vCPUs (AMD EPYC, Intel Xeon).", "r²SCAN relaxation of the stack in our DFT code, 10 runs (261 atoms): 333 to 827 s each on 16 vCPUs (Intel Xeon)."]}